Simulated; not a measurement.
{"formula": "PbAcO2Br", "space_group": "I4mm", "property": "band gap", "method": {"name": "HSE06, without phonons or spin–orbit coupling, but for the values that name the coupling", "program": "dft", "known_error": "In our tests on ten halides of Tl or Pb, HSE06 without spin–orbit coupling missed the measured gap by 0.3 eV on average, either way."}, "notes": ["HSE06's band edges were sought on its k-mesh, at points where the ground state's bands lie at or near their edges, and where its own levels pointed to a narrower gap. So a place that symmetry doesn't fix is usually taken from those bands, and is only rough.", "The change that spin–orbit coupling makes to the gap is from HSE06 made self-consistent with it.", "In our tests on five halides of Tl or Pb, HSE06's gap with the coupling was 0.4 to 1.0 eV narrower than the measured one.", "Coordinates of k are in the reciprocal axes of the conventional cell."], "structure": {"cell": {"a": 4.176, "c": 12.914}, "sites": [["Pb", "2a", 0, 0, 0], ["Ac", "2a", 0, 0, 0.3165], ["O", "4b", 0, 0.5, 0.4106], ["Br", "2a", 0, 0, 0.6788]], "relaxed_in": "r²SCAN+rVV10", "starting_structure": "a calculated one from the Alexandria database"}, "values": {"band_gap_eV": 3.5, "gap_type": "indirect", "valence_top_at": "near k = (0.4, 0, 0)", "conduction_bottom_at": "zone-boundary point k = (0, 0, 1)", "least_direct_gap_eV": 3.99, "least_direct_gap_at": "zone-boundary point k = (0, 0, 1)", "band_gap_with_spin_orbit_eV": 3.32, "least_direct_gap_with_spin_orbit_eV": 3.78}, "ground_state": {"method": "r²SCAN+rVV10", "program": "dft", "energy_above_hull_meV_per_atom": 23, "band_gap_eV": 2.96, "band_gap_with_spin_orbit_eV": 2.77, "magnetic_order": "none"}, "run_times": {"this_property": ["HSE06 single point with band energies, 2 runs (5 atoms): 14 s (32 k-points, bands at 3 k-points) and 18 s (147 k-points, bands at 5 k-points) on 16 vCPUs.", "HSE06+SOC single point with band energies (5 atoms, 32 k-points, bands at 3 k-points): 3.0 min on 16 vCPUs (Intel Xeon).", "Together these used 56 vCPU-minutes."]}}